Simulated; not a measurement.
{"formula": "Mn2RhIr9", "space_group": "P4/mmm", "property": "magnetic ground state among collinear orders", "method": {"name": "r²SCAN", "program": "dft", "known_error": "On metals of V to Ni other than oxides and halides in our tests, it told rightly whether a magnet has a net moment or is an antiferromagnet in 82 of 96, made strong magnets' net moments 14% too large on average, and gave moments to 13 of 22 that have no magnetic order. Its competing phases and elements may have used any of our builds. Put on one zero, their energies agreed within 0.13 meV per atom in nine of ten, but about one magnetic run in fifty ended in another state."}, "notes": ["The moments are spins alone, and a site's is that within a sphere whose radius is about 0.4 of its atom's shortest bond.", "A label such as Ir3 counts that element's sites, in the structure's order.", "The values with spin–orbit coupling rest on a further run, with no atom moved and the spins started along c. All the others leave it out.", "Plain r²SCAN's moments in the antiferromagnetic metals that we tested were about right where the measured ones are large, but 1 to 2 μB too high where those are about 2 μB or less. Plain r²SCAN also gives moments, small or large, to many metals that have no magnetic order."], "caution": "Some of these results are doubtful; see the notes after them.", "structure": {"cell": {"a": 3.822, "c": 11.48}, "sites": [["Mn", "2g", 0, 0, 0.3335], ["Rh", "1a", 0, 0, 0], ["Ir", "1c", 0.5, 0.5, 0], ["Ir", "2e", 0, 0.5, 0.5], ["Ir", "2h", 0.5, 0.5, 0.3341], ["Ir", "4i", 0, 0.5, 0.1668]], "relaxed_in": "r²SCAN", "starting_structure": "a calculated one from the Alexandria database"}, "values": {"magnetic_order": "antiferromagnetic", "kind_of_order_is_decided_in_this_method": true, "net_moment_μB_per_formula_unit": 0.0, "site_moments_μB": {"Mn": [3.39, -3.39], "Ir3": [0.1, -0.1], "Ir4": [0.2, -0.2]}, "with_spin_orbit": {"sizes_of_spin_moments_μB": {"Mn": 3.41, "Ir": {"from": 0.0, "to": 0.17}}}, "without_it_on_the_same_k_points": {"sizes_of_spin_moments_μB": {"Mn": 3.41, "Ir": {"from": 0.0, "to": 0.18}}}, "list_of_orders": [{"order": "the ground state's order (spins opposed in all of the Mn–Mn pairs at 3.80 Å, none at 3.82 Å and all at 7.69 Å)", "energy_meV_per_magnetic_atom": -62}, {"order": "spins opposed in all of the Mn–Mn pairs at 3.80 Å, none at 3.82 Å and none at 7.69 Å", "energy_meV_per_magnetic_atom": -49}, {"order": "spins opposed in none of the Mn–Mn pairs at 3.80 Å, half at 3.82 Å and all at 7.69 Å", "energy_meV_per_magnetic_atom": -32}, {"order": "spins opposed in none of the Mn–Mn pairs at 3.80 Å, none at 3.82 Å and all at 7.69 Å", "energy_meV_per_magnetic_atom": -8.8}, {"order": "parallel spins", "energy_meV_per_magnetic_atom": 0}]}, "ground_state": {"method": "r²SCAN", "program": "dft", "energy_above_hull_meV_per_atom": 23}, "notes_on_the_results": {"notes": ["By their coarse meshes of k-points, the list's energies can be several meV off.", "Spins are opposed in 1/5 of the Mn–Mn pairs at 3.82 Å and in half at 5.41 Å. The spins form alternating (001) layers, 3.8 to 7.7 Å apart.", "This is the lowest state found from 13 collinear starts. The list's distances and energies, per Mn, are from rougher runs with fewer k-points, on the structure relaxed from parallel spins. With the two compared states relaxed and with the full k-points, this state lies 61 meV per Mn below parallel spins. The list leaves out further states, from −1.0 up."]}}